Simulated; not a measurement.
{"formula": "FePd2Pt5", "space_group": "I4/mmm", "property": "plasma frequency and Fermi velocity", "method": {"name": "r²SCAN", "program": "The DFT code and BoltzTraP2 26.3.1", "known_error": "In our tests on 28 metals, its plasma frequencies missed the measured ones by 13% in the median and were mostly too high, most of all in the magnets Fe and FeSn, at 1.7 and 2.6 times the measured."}, "notes": ["BoltzTraP2 interpolated the bands from 1066 irreducible k-points. The sums over the Fermi surface are at 300 K, without spin–orbit coupling. The plasma frequency is Drude's, unscreened. All electrons are taken to have one mean free path λ, which isn't calculated. Correlations that make electrons heavier are left out.", "These are the figures of the magnetic order that is given, and can change much with that order.", "The remaining notes are on the crystal's structure and ground state.", "r²SCAN can give a metal moments that are too large, or that the real one lacks, and can choose the wrong order."], "structure": {"cell": {"a": 3.906, "c": 15.62}, "sites": [["Fe", "2a", 0, 0, 0], ["Pd", "4e", 0, 0, 0.2524], ["Pt", "2b", 0, 0, 0.5], ["Pt", "8g", 0, 0.5, 0.1207]], "relaxed_in": "r²SCAN", "starting_structure": "a calculated one from the Alexandria database"}, "values": {"plasma_frequency_eV": 4.76, "rms_fermi_velocity_1e5_m_per_s": 3.81, "resistivity_times_mean_free_path_1e-16_ohm_m2": 10.1, "lowest_plasma_frequency_eV": 3.72, "highest_plasma_frequency_eV": 5.2, "resistivity_times_mean_free_path_along_best_axis_1e-16_ohm_m2": 8.85, "resistivity_times_mean_free_path_along_worst_axis_1e-16_ohm_m2": 14.1, "spin_polarisation_of_current_percent": 4}, "ground_state": {"method": "r²SCAN", "program": "dft", "energy_above_hull_meV_per_atom": 0, "magnetic_order": "ferromagnetic"}, "notes_on_the_results": {"notes": ["The plasma frequency is 5.20 eV in the ab plane and 3.72 along c, with a root mean square of 4.76.", "The resistivity times λ is 8.85 × 10⁻¹⁶ Ω m² in the ab plane and 14.1 along c, with a harmonic mean of 10.1.", "The mean plasma frequency is 3.42 eV for the majority spin and 3.30 eV for the minority spin, which add in squares. In these sums the two spins have 0.50 and 0.39 states per eV and atom, with root-mean-square velocities of 3.66 and 3.99 × 10⁵ m/s. With one relaxation time, the current's spin polarisation is 4%, in favour of the majority spin."]}, "run_times": {"this_property": ["r²SCAN single point with band energies, 9 runs (8 atoms, 784 k-points, spin-polarised): from 11 s (bands at 65 k-points) to 43 s (bands at 320 k-points) on 16 vCPUs (AMD EPYC), summing to 4.1 min.", "BoltzTraP2, band interpolation and Boltzmann transport, 4 runs (8 atoms): from 11 s (20 bands, 65 irreducible k-points) to 33 s (21 bands, 1,066 irreducible k-points) on 4 vCPUs (AMD EPYC), summing to 74 s.", "Together these used 70 vCPU-minutes."]}}